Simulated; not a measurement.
{"formula": "Sr5O(PO4)3", "space_group": "P6_3/m", "property": "electric field gradients and quadrupole couplings", "method": {"name": "r²SCAN", "program": "dft", "known_error": "In our tests on 74 crystals, none a known magnet or with a U, 83 quadrupole couplings lay typically 10% from the measured ones, but small ones can be far off, and in four salts with nearly degenerate d orbitals Fe's Mössbauer splittings were mostly 1.6 to 3 times too large."}, "notes": ["The gradients are for atoms at rest. Vzz is the tensor's principal value of largest size. A coupling is the size of eQVzz/h, for the isotope's tabulated quadrupole moment Q (Stone, IAEA, INDC(NDS)-0833, 2021). A site's number counts its element's sites in the structure's order.", "The gradients are those of the magnetic state, whose order, uneven filling of the orbitals or slight distortion can give a site a gradient or an asymmetry that the structure's symmetry forbids. Where it makes a site's atoms differ, the largest is given. An NQR line leaves out the hyperfine field of that order, which would split it.", "The remaining notes are on the crystal's structure and ground state.", "Where the moments lie on non-metals, the gap in r²SCAN can be far narrower than a hybrid functional's.", "r²SCAN can choose the wrong magnetic order, or give one to a crystal that really has none."], "values": {"sites": {"Sr1": {"Vzz_1e21_V_per_m2": -4.54, "asymmetry": 0.0, "isotope": "87Sr", "quadrupole_coupling_size_MHz": 33.5, "highest_NQR_line_MHz": 5.58}, "Sr2": {"Vzz_1e21_V_per_m2": 3.51, "asymmetry": 0.13, "isotope": "87Sr", "quadrupole_coupling_size_MHz": 25.9, "highest_NQR_line_MHz": 4.31}, "P": {"Vzz_1e21_V_per_m2": 0.34, "asymmetry": 0.55}, "O1": {"Vzz_1e21_V_per_m2": 28.2, "asymmetry": 0.0, "Vzz_axis": "along c", "isotope": "17O", "quadrupole_coupling_size_MHz": 17.4, "highest_NQR_line_MHz": 5.23}, "O2": {"Vzz_1e21_V_per_m2": 8.17, "asymmetry": 0.18, "Vzz_axis": "at right angles to c (towards a neighbouring P)", "isotope": "17O", "quadrupole_coupling_size_MHz": 5.06, "highest_NQR_line_MHz": 1.51}, "O3": {"Vzz_1e21_V_per_m2": 7.72, "asymmetry": 0.01, "Vzz_axis": "at right angles to c (towards a neighbouring P)", "isotope": "17O", "quadrupole_coupling_size_MHz": 4.78, "highest_NQR_line_MHz": 1.43}, "O4": {"Vzz_1e21_V_per_m2": 7.73, "asymmetry": 0.18, "Vzz_axis": "towards a neighbouring P", "isotope": "17O", "quadrupole_coupling_size_MHz": 4.79, "highest_NQR_line_MHz": 1.43}}}, "structure": {"cell": {"a": 9.789, "c": 7.291}, "sites": [["Sr", "4f", "1/3", "2/3", 0.0002], ["Sr", "6h", 0.0143, 0.2606, 0.25], ["P", "6h", 0.401, 0.3669, 0.25], ["O", "2a", 0, 0, 0.25], ["O", "6h", 0.1463, 0.6658, 0.25], ["O", "6h", 0.5388, 0.1221, 0.25], ["O", "12i", 0.0862, 0.3468, 0.5784]], "relaxed_in": "r²SCAN", "starting_structure": "a calculated one from the Alexandria database"}, "ground_state": {"method": "r²SCAN", "program": "dft", "energy_above_hull_meV_per_atom": 23, "magnetic_order": "antiferromagnetic"}, "notes_on_the_results": {"notes": ["By Löwdin's projections, O1's p orbital along the axis of Vzz holds 0.97 electrons, and the two across it 1.82 each on average; O2's p orbital along the axis of Vzz holds 1.55 electrons, and the two across it 1.76 each on average; O4's p orbital along the axis of Vzz holds 1.56 electrons, and the two across it 1.76 each on average. These counts move charge from anions to cations, so they compare only between sites with like neighbours, and to about 0.03 electron. In our tests such counts followed large changes of a gradient, but not always those of about 10%."]}, "run_times": {"this_property": ["r²SCAN single point with electric field gradients (42 atoms, 80 k-points, spin-polarised): 42 s on 16 vCPUs (AMD EPYC).", "r²SCAN single point (42 atoms, 80 k-points, spin-polarised): 83 s on 16 vCPUs (AMD EPYC).", "Together these used 33 vCPU-minutes."]}}